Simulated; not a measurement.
{"formula": "Li4SnS4", "space_group": "Pnma", "property": "lattice thermal conductivity", "of": {"temperature_K": 600}, "method": {"name": "the phonons' Boltzmann equation with three-phonon, four-phonon and isotope scattering, and wave-like tunnelling between branches, on forces from r²SCAN", "program": "The DFT code, phono3py 4.13 and FourPhonon 1.3, with our own scripts for the force constants", "known_error": "In our tests near 300 K, some in PBEsol, crystals that were too anharmonic for this method or had imaginary modes came out at 0.3 to 4 times the measured value."}, "notes": ["The crystal is taken as perfectly ordered, and any mixing of its elements on one kind of site, as in a solid solution, would usually lower the conductivity, and greatly if their masses differ widely.", "An element's sites are numbered in the order in which the structure lists them.", "Wavevectors q are in the reciprocal axes of the conventional cell.", "The values leave out spin–orbit coupling.", "The remaining notes are on the crystal's structure and ground state.", "The gap in r²SCAN is typically 20 to 30% too narrow, by our tests."], "caution": "Some of these results are doubtful; see the notes after them.", "structure": {"cell": {"a": 14.254, "b": 7.89, "c": 6.349}, "sites": [["Li", "4a", 0, 0, 0], ["Li", "4c", 0.0911, 0.25, 0.3732], ["Li", "8d", 0.1775, 0.5041, 0.822], ["Sn", "4c", 0.4084, 0.25, 0.8578], ["S", "4c", 0.0692, 0.25, 0.7648], ["S", "4c", 0.418, 0.25, 0.2342], ["S", "8d", 0.1603, 0.0003, 0.2135]], "relaxed_in": "r²SCAN", "starting_structure": "a calculated one from the Materials Project"}, "values": {"conductivity_W_per_m_K": null}, "ground_state": {"method": "r²SCAN", "program": "dft", "energy_above_hull_meV_per_atom": 0, "magnetic_order": "none"}, "notes_on_the_results": {"notes": ["The conductivity isn't settled, since in displacements as large as thermal motion's at 600 K the cubic forces are 31.0% of the harmonic ones, and we trust force constants of the lattice at rest only up to 30%. The fitted force constants give no imaginary phonon.", "Its phonons' widths are on average 42.1% of their frequencies, counting none as over 100%, where we trust this perturbation theory only up to 8%. Without four-phonon scattering, whose calculated rates are unsure once they are so high, the mean width would be 15.0%. The solution itself came to 0.50 W/(m K), as a mean over directions. That and the figures below may be far off, and count as no values. In our tests, crystals that were too anharmonic mostly came out at 0.4 to 0.9 times their measured conductivities, but CuI at 4 times. The force constants were fitted to the forces in 40 randomly displaced supercells, with Born charges found by perturbation theory with r²SCAN.", "By direction, the solution came to 0.50 W/(m K) along a, 0.51 along b and 0.48 along c.", "The heat capacity is 2.02 MJ/(m³ K). In displacements as large as classical thermal motion's, the cubic forces are 31% of the harmonic ones. The strongest bonds set that figure, which says little of a loosely held atom. Over all the modes, most of which carry little heat, the phonons' widths are on average 42.1% of their frequencies, and would be 15.0% without four-phonon scattering. Four-phonon collisions make 37% of the scattering of those that carry the heat.", "Half of the heat is carried by phonons below 31 cm⁻¹, and nine tenths below 213, in a spectrum that reaches 473. Half is carried by free paths of over 4.4 nm, in modes that hold 0.22% of the heat capacity. Half is carried by phonons that are faster than 2.4 km/s, and half by those that live longer than 1.8 ps. These medians follow whichever modes still carry the heat, so more scattering can raise them.", "By frequency, in steps of 50 cm⁻¹ from zero, the shares of the heat are 71, 5, 4, 7, 3, 1, 2 and 3%, with 4% above 400. By branch, counted from the lowest at each wavevector, the first 6 carry 23, 27, 11, 5, 8 and 0%, and the other 102 together 25%.", "These are the 8 modes with the largest shares of the heat on this mesh of 147 wavevectors, each with its number of equivalent wavevectors, its frequency, speed and lifetime, and their joint share: branch 1 at q = (0, 1/7, 0), ×2, 14 cm⁻¹, 2.4 km/s, 17 ps, 8.8%; branch 2 at q = (1/3, 0, 0), ×2, 20 cm⁻¹, 2.5 km/s, 8.6 ps, 7.4%; branch 2 at q = (0, 1/7, 1/7), ×4, 26 cm⁻¹, 2.7 km/s, 4.0 ps, 5.9%; branch 1 at q = (1/3, 0, 0), ×2, 16 cm⁻¹, 1.9 km/s, 9.4 ps, 5.1%; branch 2 at q = (0, 0, 1/7), ×2, 19 cm⁻¹, 2.4 km/s, 6.3 ps, 4.5%; branch 5 at q = (1/3, 1/7, 0), ×4, 42 cm⁻¹, 3.2 km/s, 1.9 ps, 4.2%; branch 3 at q = (0, 1/7, 0), ×2, 28 cm⁻¹, 4.4 km/s, 2.1 ps, 3.9%; branch 2 at q = (1/3, 1/7, 0), ×4, 25 cm⁻¹, 2.4 km/s, 2.5 ps, 3.2%. The modes nearest Γ also stand for the longer waves that the mesh misses, so their shares, and those of the lowest frequencies, depend on the mesh. The four-phonon rates are sampled at random, so the lifetime and share of a mode that is scattered mostly that way can be far off.", "It would be 27% higher without four-phonon scattering, the same with one isotope of each element, and the same by relaxation times. Tunnelling between modes gives 76% of it, or 0.38 W/(m K), which is left out of the shares of the heat above. Our own correction for the longest sound waves, which phono3py's mesh samples poorly, gives 5% of the conductivity. In grains of 100 nm, whose walls scatter every phonon, it is 0.49 W/(m K), or 98% as much. That includes 0.38 W/(m K) of tunnelling, which was calculated again with the walls' scattering added to the modes' widths. Of the heat in those grains, tunnelling aside, half is carried below 35 cm⁻¹ and nine tenths below 233, and the lowest three branches carry 58%. With tunnelling, the conductivity within such a grain is 0.49 W/(m K) along a, 0.50 along b and 0.47 along c. Tunnelling isn't calculated again for the mean values without four-phonon scattering and with one isotope of each element, but is held at 0.38 W/(m K).", "By the fitted force constants, the lowest optical mode at Γ is 34 cm⁻¹, moving the atoms mostly along b, with 49% of its kinetic energy on Sn and 43% on S (25% on S3); and the lowest mode of the waves that double the cell, at q = (1/2, 0, 0), is 23 cm⁻¹, moving the atoms mostly along b, with 45% of its kinetic energy on S (24% on S3 and 11% on S1) and 45% on Sn. Under 40 cm⁻¹ the fit can be off by tens of cm⁻¹, and can hide a weak instability. A mode can be low because its atoms are heavy, so these shares needn't show which atom is held most loosely.", "At 600 K its phonons are strongly damped. Heat then also shifts their frequencies, which is left out, and can change the value by a third or more.", "A separate calculation of its harmonic spectrum, by frozen waves, found no imaginary mode at its own wavevectors.", "The remaining notes are on the crystal's structure and ground state.", "Learned potentials relaxed some other structures of this formula and put them higher, and DFT didn't calculate them, so one may still be lower."]}, "run_times": {"this_property": ["Drawing of randomly displaced supercells: 2 s on 4 vCPUs (AMD EPYC).", "r²SCAN single point, 44 runs: from 10 s (144 atoms, 2 k-points) to 65 s (180 atoms, 2×2×2 k-mesh) on 16 vCPUs (AMD EPYC), summing to 14 min.", "r²SCAN DFPT permittivity and Born charges with their ground state (36 atoms, 24 k-points, further k-points of its own for the field's response): 61 s on 16 vCPUs (AMD EPYC).", "phono3py and FourPhonon, phonon Boltzmann transport with three-phonon scattering and randomly sampled four-phonon processes, after a fit of force constants to given forces (36 atoms, 147 three-phonon q-points): 8.1 min on 16 vCPUs (AMD EPYC).", "Together these used 6.3 vCPU-hours."]}}